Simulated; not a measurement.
{"material": "an amorphous solid of 6.2% H, 49.5% N, 44.3% Si by atoms, at 2.8 g/cm³", "nominal_atomic_percent": {"H": 6.2, "N": 49.5, "Si": 44.3}, "how_its_cells_were_made": "Learned potentials (NEPs) cooled 6 melts of about 106 atoms (starting temperature 4000 K) at 8.8 to 140 K/ps, at the stated density. Of several coolings of each, the amorphous one of lowest energy was annealed by the learned potential PET-MAD. The amorphous ones were 1 from NEP89 and 5 from the NEP fitted to PBEsol. VASP, in r²SCAN+rVV10 without spin, then relaxed each glass's atoms at 0 K. Springs hindered gas molecules from forming while it was hot. The density is an input. So fast a quench leaves far more dangling bonds than a real film has, and the composition may really crystallise or unmix.", "cells": 6, "density": {"method": "It's an input.", "g_per_cm3": 2.8}, "pressure": {"method": "The static pressure at that density, in r²SCAN+rVV10 by our DFT code.", "known_error": "It was within 1.5 GPa of VASP's in 19 films. It depends on the quench, and isn't a prediction of a deposited film's stress.", "gpa": -3.4}, "thermal_conductivity": {"method": "Calculated by the harmonic theory of Allen and Feldman, in r²SCAN+rVV10 without spin, by our plane-wave PAW DFT code. That relaxed each cell's atoms again at its volume, to 0.003 eV/Å, and found its force constants by perturbation theory, at 500 eV and the k-point (¼, ¼, ¼). They were interpolated to 4×4×4 wavevectors, with the long-ranged forces of the Born charges. Those forces are left out in cells 1 and 3, where the filled and empty levels at that k-point, which may be a defect's, lie within 0.5 eV, and the levels there are smeared by 0.05 eV. A mode's diffusivity sums its couplings to the others by the heat flux, and we gave that sum's delta function a Gaussian's standard deviation of 1.6 to 1.8 meV, which is four spacings of the lower half of the modes. The modes have Bose–Einstein statistics, and the structure is frozen at every temperature. Anharmonicity, the long free paths of sound waves, any electrons' heat and a film's interfaces are left out.", "known_error": "It failed its check, and can read far too low. For 17 films of silicon nitride, silicon and carbon at room temperature, it gave a median 0.7 of the measured value, and 0.4 to 1.0 for eight in ten. It told them apart no better than one constant does. Hydrogenated silicon came out at a third of the measured value, and a bulk diamond-like carbon at under a tenth. Three carbon films read 0.8 to 1.5 at room temperature, and 0.4 to 0.9 at 100 K.", "numerical_tests": "In tests on ten networks' cells, more k-points moved the value at 300 K by 1% or less, and the Born charges' forces by up to 3%. Twice the atoms raised silicon's by 11%. VASP's force constants, with our own sum, agreed within about 1% in one cell.", "cautions": ["Some of these results are doubtful; see the notes after them."], "at_300_k_w_per_m_k": 1.25, "its_standard_error_over_the_cells": 0.02, "by_cell_at_300_k_w_per_m_k": {"1": 1.29, "2": 1.23, "3": 1.25, "4": 1.22, "5": 1.18, "6": 1.33}, "thermal_diffusivity_at_300_k_mm2_per_s": 0.621, "by_temperature_w_per_m_k": {"100 K": 0.479, "150 K": 0.764, "200 K": 0.978, "250 K": 1.13, "300 K": 1.25, "400 K": 1.4, "500 K": 1.49, "600 K": 1.55}, "notes_on_the_results": {"cautions": ["In every cell, halving or doubling the Gaussian changes the value at 100 K by 15 to 22%."]}}, "minimum_thermal_conductivity": {"method": "Cahill and Pohl's formula, for comparison, with the speeds of sound from Voigt's averages of VASP's r²SCAN+rVV10 elastic constants. For those a learned potential proposed how the ions follow a strain.", "known_error": "For 17 films, the value at 300 K was a median 0.75 of the measured one, and 0.55 to 1.5 for eight in ten. It told them apart no better than one constant does.", "longitudinal_and_transverse_speeds_km_per_s": [9.56, 5.66], "at_300_k_w_per_m_k": 1.5, "at_high_temperature_w_per_m_k": 2.3}, "thermodynamics": {"method": "Our harmonic sums over the same r²SCAN+rVV10 modes of our DFT code, at constant volume.", "known_error": "They weren't checked against measurements. They leave out anharmonicity, expansion, the glass transition and the configurational entropy.", "heat_capacity_j_per_g_k": {"100 K": 0.173, "150 K": 0.332, "200 K": 0.48, "250 K": 0.61, "300 K": 0.72, "400 K": 0.881, "500 K": 0.987, "600 K": 1.06}, "vibrational_entropy_at_300_k_j_per_k_and_mole_of_atoms": 10.4, "zero_point_energy_mev_per_atom": 113.0}, "vibrations": {"method": "Our sums over the same harmonic r²SCAN+rVV10 modes and Allen–Feldman diffusivities of our DFT code, with the cells pooled. A participation ratio is 1 where all atoms share a mode's energy equally.", "known_error": "They weren't checked against measurements. In four cells of various glasses, VASP's wavenumbers agreed within about 5 cm⁻¹ (root mean square). So small a cell describes the lowest band poorly, and overstates a localised mode's participation ratio.", "columns": ["per cent of the modes", "their mean diffusivity in mm²/s", "per cent of the conductivity at 300 K", "their mean participation ratio at Γ", "per cent of the infrared intensity at Γ, by the Born charges of cells 2, 4, 5 and 6"], "by_wavenumber_per_cm": {"0 to 200": [7.9, 1.308, 28.6, 0.41, 0.7], "200 to 400": [26.1, 0.71, 44.7, 0.47, 3.8], "400 to 600": [20.7, 0.483, 18.6, 0.44, 11.2], "600 to 800": [17.5, 0.212, 4.7, 0.27, 29.1], "800 to 1000": [19.5, 0.201, 2.9, 0.23, 45.4], "1000 to 1200": [5.9, 0.157, 0.5, 0.11, 7.8], "1200 to 1400": [0.3, 0.016, 0.0, 0.02, 0.5], "1400 to 1600": [0.1, 0.0, 0.0, 0.02, 0.1], "2000 to 2200": [0.4, 0.002, 0.0, 0.01, 0.6], "2200 to 2400": [1.2, 0.001, 0.0, 0.01, 0.8], "2400 to 2600": [0.1, 0.0, 0.0, 0.01, 0.0], "3000 to 3200": [0.1, 0.0, 0.0, 0.01, 0.0], "3400 to 3600": [0.2, 0.0, 0.0, 0.01, 0.0], "3600 to 3800": [0.1, 0.0, 0.0, 0.02, 0.0]}}, "dielectric_response": {"method": "Perturbation theory in r²SCAN+rVV10 by our DFT code, on a shifted 2×2×2 mesh, with the ions' part from the harmonic modes at Γ. One soft mode can dominate that part in a cell, so these are medians over cells 2, 4, 5 and 6.", "known_error": "These weren't checked against measurements, and defect levels in a quenched cell's gap can inflate them. In 16 cells the electronic constant was a median 7% above that of a method in VASP, and the static one 11%.", "electronic_dielectric_constant": 5.03, "static_dielectric_constant": 9.74, "mean_born_charges_e": {"H": -0.45, "N": -2.59, "Si": 2.94}}, "run_times": ["melt and quenches on learned NEPs in LAMMPS, and an anneal on PET-MAD-S 1.6, 6 runs (105 to 107 atoms): 5,329 to 5,760 s each on 4 vCPUs (AMD EPYC).", "r²SCAN+rVV10 relaxation, perturbation theory and Allen–Feldman sums in our DFT code, 2 runs (107 atoms): 569 to 572 s each on 16 vCPUs (AMD EPYC).", "r²SCAN+rVV10 relaxation, perturbation theory with a field and Allen–Feldman sums in our DFT code, 4 runs (105 to 107 atoms): 750 to 927 s each on 16 vCPUs (AMD EPYC, Intel Xeon)."]}